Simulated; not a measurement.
{"formula": "BaCaPdAu", "space_group": "R3m", "property": "electric field gradients and quadrupole couplings", "method": {"name": "r²SCAN", "program": "our DFT code", "known_error": "These runs use's own PAW data, which differ from the ground state's."}, "notes": ["The gradients are for atoms at rest. Vzz is the tensor's principal value of largest size. A coupling is the size of eQVzz/h, for the isotope's tabulated quadrupole moment Q (Stone, IAEA, INDC(NDS)-0833, 2021).", "Spin–orbit coupling is left out, which can move the gradients at and beside Au. In our tests it moved some heavy elements' by next to nothing, and Bi's in Bi₂Se₃ by over half."], "caution": "Some of these results are doubtful; see the notes after them.", "values": {"sites": {"Ba": {"Vzz_1e21_V_per_m2": -4.41, "asymmetry": 0.0, "isotope": "137Ba", "quadrupole_coupling_size_MHz": 25.2, "highest_NQR_line_MHz": 12.6}, "Ca": {"Vzz_1e21_V_per_m2": 4.78, "asymmetry": 0.0, "isotope": "43Ca", "quadrupole_coupling_size_MHz": 4.71, "highest_NQR_line_MHz": 1.01}, "Pd": {"Vzz_1e21_V_per_m2": -0.04}, "Au": {"Vzz_1e21_V_per_m2": 6.25, "asymmetry": 0.0, "Vzz_axis": "along c", "isotope": "197Au", "quadrupole_coupling_size_MHz": 82.6, "highest_NQR_line_MHz": 41.3}}}, "structure": {"cell": {"a": 4.948, "c": 16.392}, "sites": [["Ba", "3a", 0, 0, 0], ["Ca", "3a", 0, 0, 0.4963], ["Pd", "3a", 0, 0, 0.7934], ["Au", "3a", 0, 0, 0.2109]], "relaxed_in": "r²SCAN", "starting_structure": "a calculated one from the Alexandria database"}, "ground_state": {"method": "r²SCAN", "program": "our DFT code", "energy_above_hull_meV_per_atom": 74, "magnetic_order": "none"}, "notes_on_the_results": {"notes": ["By Löwdin's projections in our DFT code, Au's d orbitals hold 9.71 electrons, and dxy + dx²−y² − (dxz + dyz)/2 − dz² is −0.02, with z along the axis of Vzz. These counts move charge from anions to cations, so they compare only between sites with like neighbours, and to about 0.03 electron. A positive imbalance makes Vzz more positive, but uneven p orbitals, which aren't counted, often outweigh it.", "The gradient at Pd is what is left of large parts that cancel. In our repeats of gradients over 0.3 × 10²¹ V/m² that passed our other checks, our DFT code's and VASP's sizes differed by over a quarter at 3 of 36 sites of Pd.", "The gradient at Au is less sure than the known error says. Those of linear gold(I) were 11 to 38% too small, and those of square-planar gold(III) up to 1.9 mm/s off, most of all where the measured one is near zero.", "At Ba, Ca and Pd, a coarser mesh of k-points may change the gradient by up to a quarter, or by 0.04 × 10²¹ V/m² where it is small.", "At Pd the asymmetry comes out as 0.00, and 105Pd's coupling and highest NQR line as 0.603 and 0.181 MHz. Only Vzz is given as a value, and it shows only that the gradient is near zero, since in a metal so small a one may be mostly the k-mesh's noise."]}, "run_times": {"this_property": ["Our DFT code, r²SCAN single point with electric field gradients (4 atoms, 10,976 k-points): 2.4 min on 4 vCPUs (Intel Xeon).", "Our DFT code, r²SCAN single point with electric field gradients on a coarser k-mesh as a check (4 atoms, 4,500 k-points): 2.3 min on 4 vCPUs (Intel Xeon).", "Our DFT code, r²SCAN single point (4 atoms, 1,936 k-points): 41 s on 4 vCPUs (AMD EPYC).", "Together these used 21 vCPU-minutes."]}}